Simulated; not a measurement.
{"formula": "K5TeO6", "space_group": "C2/m", "property": "magnetic ground state among collinear orders", "method": {"name": "r²SCAN", "program": "dft", "known_error": "On oxides and halides that come out as metals without a U in our tests, it told rightly whether a magnet has a net moment or is an antiferromagnet in 25 of 44, and gave moments to 32 of 38 that have no magnetic order. Its competing phases and elements may have used any of our builds. Put on one zero, their energies agreed within 0.13 meV per atom in nine of ten, but about one magnetic run in fifty ended in another state."}, "notes": ["The moments are spins alone, and a site's is that within a sphere whose radius is about 0.4 of its atom's shortest bond.", "A label such as O1 counts that element's sites, in the structure's order.", "The values with spin–orbit coupling rest on a further run, with no atom moved and the spins started along c. All the others leave it out.", "Without a U, r²SCAN can turn an insulating oxide or halide with moments into a metal.", "r²SCAN can give a metal moments that are too large, or that the real one lacks, and can choose the wrong order."], "caution": "Some of these results are doubtful; see the notes after them.", "values": {"magnetic_order": "ferromagnetic", "kind_of_order_is_decided_in_this_method": false, "net_moment_μB_per_formula_unit": 1.0, "magnetisation_T": 0.056, "site_moments_μB": {"O1": 0.18, "O2": 0.14}, "spin_polarisation_at_fermi_level_percent": -100, "whole_band_gap_of_the_insulating_spin_eV": 3.16, "with_spin_orbit": {"sizes_of_spin_moments_μB": {"O": 0.15}, "net_spin_moment_μB_per_formula_unit": 1.0}, "without_it_on_the_same_k_points": {"sizes_of_spin_moments_μB": {"O": 0.15}, "net_spin_moment_μB_per_formula_unit": 1.0}, "list_of_orders": [{"order": "parallel spins", "energy_meV_per_magnetic_atom": 0}, {"order": "spins opposed in none of the O1–O1 pairs at 3.74 Å, none at 3.98 Å and all at 5.95 Å", "energy_meV_per_magnetic_atom": 1.0}, {"order": "spins opposed in all of the O1–O1 pairs at 3.74 Å, none at 3.98 Å and none at 5.95 Å", "energy_meV_per_magnetic_atom": 1.4}, {"order": "spins opposed in all of the O1–O1 pairs at 3.74 Å, all at 3.98 Å and half at 5.95 Å", "energy_meV_per_magnetic_atom": 1.5}]}, "structure": {"cell": {"a": 6.485, "b": 11.028, "c": 6.272, "beta": 111.16}, "sites": [["K", "2a", 0, 0, 0], ["K", "4g", 0, 0.3279, 0], ["K", "4h", 0, 0.1662, 0.5], ["Te", "2d", 0, 0.5, 0.5], ["O", "4i", 0.3205, 0, 0.6902], ["O", "8j", 0.1887, 0.3749, 0.6951]], "relaxed_in": "r²SCAN", "starting_structure": "a calculated one from the Alexandria database"}, "ground_state": {"method": "r²SCAN", "program": "dft", "energy_above_hull_meV_per_atom": 41}, "notes_on_the_results": {"notes": ["By their coarse meshes of k-points, the list's energies can be several meV off.", "The polarisation is averaged over about 0.1 eV, and is negative since it favours the minority spin.", "The magnetic order is undecided, since the lowest states are too close to rank with confidence. One of them has opposed spins and no net moment, and the values are for another.", "This is the lowest state found from 13 collinear starts. The list's distances and energies, per O, are from rougher runs with fewer k-points, on the structure relaxed from parallel spins. With the full k-points, and relaxed only where that promised a gain, the best other state lies 1.0 meV per O higher. The list leaves out further states, from +1.6 up.", "The ground state's Fermi level lies about 0.1 eV below a gap of about 2.7 eV, with 1 hole between them for every 12 atoms. It is a half-metal, with its gap in the majority spin."]}}